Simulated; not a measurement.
{"formula": "InNbO4", "space_group": "P2/c", "property": "the elastic constants, and the bulk, shear and Young's moduli", "method": {"name": "small strains, starting from the crystal as relaxed in r²SCAN+D3", "program": "our DFT code", "run_in": "r²SCAN+D3", "as_run": ["Our DFT code strained the relaxed crystal, in r²SCAN+D3."], "in_general": "The cell is strained slightly along each independent direction, its atoms are relaxed, and the elastic constants are read from the stresses, in the ground state's own method and magnetic order. The moduli are Hill's means for a dense polycrystal at 0 K. They say how a perfect crystal gives at first, and nothing of when it yields or breaks. Our DFT code, VASP or ABINIT gives the forces and stresses, and our own scripts fit the constants to them. Outside our DFT code they also relax the atoms, and they correct VASP's stress for its cutoff."}, "notes": ["Our DFT code strained the relaxed crystal, in r²SCAN+D3."], "values": {"bulk_modulus_in_GPa": 184, "shear_modulus_in_GPa": 69, "Young's_modulus_in_GPa": 184}, "structure": {"cell": {"a": 4.849, "b": 5.777, "c": 5.141, "beta": 91.01}, "sites": [["In", "2e", 0, 0.1817, 0.25], ["Nb", "2f", 0.5, 0.6788, 0.25], ["O", "4g", 0.2405, 0.1176, 0.598], ["O", "4g", 0.2844, 0.3981, 0.061]], "relaxed_in": "r²SCAN+D3", "starting_structure": "a measured one from the Crystallography Open Database"}, "notes_on_the_results": {"notes": ["Elastic constants in GPa (atoms relaxed under strains of about 1%, x along a and y in the plane of a and b): C₁₁ = 273, C₁₂ = 155, C₁₃ = 157, C₂₂ = 251, C₂₃ = 112, C₃₃ = 297, C₄₄ = 70.0, C₅₅ = 93.9, C₆₆ = 63.2, C₁₅ = 0.2, C₂₅ = −10.7, C₃₅ = 19.6, C₄₆ = −16.1.", "A polycrystal, by Hill's mean: bulk modulus 184 GPa, shear modulus 69.0 GPa, Young's modulus 184 GPa, Poisson's ratio 0.33."]}, "run_times": {"this_calculation": ["Our DFT code, r²SCAN+D3 relaxation in a fixed cell for the elastic constants, 9 runs (12 atoms, 128 k-points): from 6 s to 21 s (both of those: 5 steps) on 16 vCPUs, summing to 1.7 min."]}}